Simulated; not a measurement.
{"formula": "BiMn2SnO6", "space_group": "P1", "property": "Mössbauer parameters", "of": {"nucleus": "119Sn"}, "method": {"name": "r²SCAN", "program": "dft", "known_error": "In our tests its isomer shifts missed 27 measured ones by 0.12 mm/s on average, and its splittings were typically a quarter off, and too large for tin(II)."}, "notes": ["The parameters are for atoms at rest. Velocities are for the γ ray of 23.87 keV. They are calculated without the U, on the structure and in the magnetic order that r²SCAN+U gave. The splitting has the sign of eQVzz, for the excited level's tabulated quadrupole moment Q of −132 mb (Stone, IAEA, INDC(NDS)-0833, 2021).", "The hyperfine field rests on the calculated magnetic order, leaves out its orbital and dipolar parts, and isn't given as a value. At Sb in Pd₂MnSb it was 15% too large (Phys. Rev. C 13, OSTI 7362589).", "The isomer shift is against CaSnO₃ or SnO₂, from the density at the nucleus by a straight line that is fitted to the measured shifts of 27 sites. How well it ranks similar crystals hasn't been tested.", "Spin–orbit coupling is left out, which can move the gradients at and beside Bi and Sn. In our tests it moved some heavy elements' by next to nothing, and Bi's in Bi₂Se₃ by over half.", "The gradients are those of the magnetic state, whose order, uneven filling of the orbitals or slight distortion can give a site a gradient or an asymmetry that the structure's symmetry forbids.", "The remaining notes are on the crystal's structure and ground state.", "In our tests on oxides, the gap in r²SCAN with a U missed measured ones by 0.5 eV on average, and was about as often too wide as too narrow.", "r²SCAN+U can choose the wrong magnetic order, or give one to a crystal that really has none."], "caution": "The crystal's structure or ground state is in some doubt; see the notes after the results.", "structure": {"cell": {"a": 5.32, "b": 5.429, "c": 5.789, "alpha": 62.41, "beta": 64.75, "gamma": 62.03}, "sites": [["Bi", "1a", 0, 0, 0], ["Mn", "1a", 0.2244, 0.1945, 0.365], ["Mn", "1a", 0.7335, 0.7233, 0.8119], ["Sn", "1a", 0.5241, 0.5103, 0.4439], ["O", "1a", 0.1409, 0.8136, 0.6074], ["O", "1a", 0.3429, 0.5351, 0.1721], ["O", "1a", 0.4327, 0.1198, 0.6206], ["O", "1a", 0.5811, 0.9032, 0.148], ["O", "1a", 0.7955, 0.4144, 0.6586], ["O", "1a", 0.9309, 0.3362, 0.1726]], "relaxed_in": "r²SCAN+U (U = 1.7 eV on Mn)", "starting_structure": "a calculated one from the Alexandria database"}, "values": {"sites": {"Sn": {"isomer_shift_mm_per_s": 0.29, "quadrupole_splitting_mm_per_s": -0.49, "Vzz_1e21_V_per_m2": 5.59, "asymmetry": 0.59, "Vzz_axis": "at 89° to its shortest bond (to O)", "contact_hyperfine_field_T": null}}}, "ground_state": {"method": "r²SCAN+U", "program": "dft", "energy_above_hull_meV_per_atom": 84, "magnetic_order": "antiferromagnetic"}, "notes_on_the_results": {"notes": ["At Sn the calculation gives a contact hyperfine field of size 4.7 T.", "By Löwdin's projections, Sn's valence shell holds 0.88 s and 1.52 p electrons, of which the p orbital along the axis of Vzz holds 0.50 electrons, and the two across it 0.51 each on average. These counts move charge from anions to cations, so they compare only between sites with like neighbours, and to about 0.03 electron. In our tests an imbalance of under 0.2 electron followed the gradient poorly. In a few test crystals an s electron was worth about +3.6 mm/s of shift, and a p electron −0.4.", "The remaining notes are on the crystal's structure and ground state.", "The electrons with a U may settle in several states, and this is the lowest that a search found in this cell."]}, "run_times": {"this_property": ["r²SCAN single point, 3 runs (20 atoms, spin-polarised): from 24 s (36 k-points) to 1.7 min (168 k-points) on 16 vCPUs (AMD EPYC), summing to 3.6 min.", "r²SCAN single point with electric field gradients (20 atoms, 168 k-points, spin-polarised): 66 s on 16 vCPUs (AMD EPYC).", "Together these used 75 vCPU-minutes."]}}